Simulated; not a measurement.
{"step": "RhCp(CO)2* → Rh(CO)2* + (Cp)*", "covered_by": "NH*, 6 in the cell, or 3.8 a nm²", "abbreviations": {"Cp": "cyclopentadienyl, C5H5"}, "face": "Rh(111)", "about": "Part of a network of reactions for the thermal atomic layer deposition of Rh on itself. The slab was cut from the crystal at rev-vdW-DF2's lattice (a = 3.811 Å), and is 6.6 Å thick, with its lowest 50% of atoms held. In rev-vdW-DF2's tests of this slab with Cl, CO and an adatom, a finer k-mesh than the energies' moved an energy of adsorption by up to 0.01 eV (0.6%), a wider cell (where the site was the same) by 0.04 eV (2.1%), and more held layers by 0.06 eV (3.0%), where the percentages are of those energies' mean size. The clean slab has no moment in rev-vdW-DF2, but r²SCAN+rVV10 has a magnetic state that is 3 meV an atom lower, which isn't used.", "method": "Plane-wave PAW DFT in our DFT code. rev-vdW-DF2 made the structures and vibrations, from starts that learned potentials proposed, and r²SCAN+rVV10, optB88-vdW and RPBE are single points on those structures. optB88-vdW is close kin to rev-vdW-DF2, so their agreement shows little. RPBE has no dispersion, so it binds large fragments too weakly, to the slab and to each other. A star marks what is adsorbed. Energies are electronic, with no zero-point energy unless they say so. PET-MAD ran with D3 dispersion. The slab is Rh100, with its lowest 50 atoms held, in a cell of 1.57 nm² by 25 Å, with a dipole correction. Its k-mesh is 2×2 shifted for structures and 3×3 for energies, which are extrapolated from a Gaussian smearing of 0.2 eV. Each energy had a search for lower electronic states. rev-vdW-DF2's also tested for a magnet, and the other methods have spin only where it found one. In a bond or a structure the slab's atoms are marked (s) and the layer's (l), and z is from the slab's highest atom under the layer alone. Atoms count as bonded within 1.22 times the sum of their covalent radii plus 0.1 Å, and hollows of different stacking aren't told apart. Wavenumbers are with the slab held still, so by the reduced mass the stretch of a bond to one of its atoms is too low, by up to about half where that atom is much the lighter. The layer is held still too, so the stretch of a heavy atom's bond to one of its light atoms can be several times too low. The layer's copies are spectators, and whatever the equation names is added to them. Every structure has that same count, which stay whole on the slab but are arranged anew, and its energy is taken against the layer alone, as its own search arranged it, which needn't be the lowest way. What is added can squeeze the spectators into the rest of a small cell, which can cost more than on a wide face at this coverage. Only a metal atom that is added, bare or in a complex, may bond to spectators, and not if one of its ligands is their like. Any other bond to one counts as another species, and so as another step. Whether such a layer would form, or last at a process's temperature, isn't tested here. Each reactant and product is at its lowest found, in a cell of its own with the whole layer. But RhCp(CO)2* was sought by landing the free molecule, so a lower form may lie behind a barrier. A path may pass through such a form, and the values still count from the given one.", "the_layer_alone_in_rev-vdW-DF2": {"copies_by_their_bonds": {"N to 3 Rh": 6}}, "search": "The learned potential PET-MAD began 32 scans, tried tops in 128 further arrangements of the spectators, and refined the lowest. DFT tried 3 of its lowest paths, and a lower one may exist. Moves between sites, of the spectators too, are taken to be faster than the step.", "known_errors": ["Against 15 barriers of small molecules on Ru, Rh, Ir and NiAl, derived from measurements (three are those of functionals that match molecular beams, one of them RPBE), the mean absolute error was 0.41 eV (46% of the mean size) in rev-vdW-DF2, 0.50 (55%) in r²SCAN+rVV10, 0.35 (39%) in optB88-vdW and 0.16 (18%) in RPBE. On average rev-vdW-DF2 put the 7 from the gas 0.56 eV (77%) too low, the 5 splittings on the surface 0.29 eV (31%) too low and the 3 recombinations 0.28 eV (22%) too high. In rev-vdW-DF2, 29 differences between them of over 0.2 eV (0.87 on average) were 58% off, and 86% had the right sign. So rev-vdW-DF2 missed our pass mark (0.2 eV and 25%, with differences under 50% off and 85% right in sign). RPBE met it. Trends between faces are barely tested. No measured case had a halogen, a precursor or a large ligand, or was on Mo or a silicide.", "In all 26 whole reactions that were checked against tabulated enthalpies (of metal halides, carbonyls and RuO₄), all four methods put the way from the gaseous precursor to the film too far uphill, by a mean 1.6 to 1.9 eV a molecule (47% to 57% of the mean size). Their spread doesn't show this error, and how it's shared among the steps is unknown.", "That check is of clean faces. Among spectators only two values were checked, water's binding among O on Ru and CO's barrier to burning among O on Rh (with 0.44 of a layer, against the measured 0.5), and the mean absolute error was 0.18 eV (20% of the mean size) in rev-vdW-DF2, 0.33 (37%) in r²SCAN+rVV10, 0.18 (21%) in optB88-vdW and 0.27 (30%) in RPBE. These are too few for a pass.", "A lower arrangement may exist. A fragment that is no step's reactant has seldom had such a start.", "Of 161 random states and tops on covered faces, a search twice as long from another seed found one lower by over 0.1 eV for 29 (18%), by 1.12 eV at most, and only a higher one for 25. It found one for 1 of the 2 that had none.", "In 14 random cases with no spin in the narrower cells, VASP's r²SCAN+rVV10 gave the saddles' heights over their two ends within 0.008 eV of this program's on average (1.0% of their mean size), and 0.04 eV at worst."], "outcome": "The top is a saddle that was converged on DFT's forces, with a negative curvature along its mode. DFT relaxations from its two sides gave the structures before and after it. Those could stop at 0.05 eV/Å, so either may be a shelf and no true minimum. It's the highest point of a path of several stages, not all of which DFT followed.", "top_above_the_reactants_eV": {"covered": {"rev-vdW-DF2": 0.48, "r²SCAN+rVV10": 0.41, "optB88-vdW": 0.56, "RPBE": 0.98, "range": "0.57 eV, 94% of their mean size (0.15 eV without RPBE)"}, "clean": {"rev-vdW-DF2": 0.44, "r²SCAN+rVV10": 0.42, "optB88-vdW": 0.44, "RPBE": 0.63}}, "top_above_the_free_molecule_eV": {"covered": {"rev-vdW-DF2": -2.4, "r²SCAN+rVV10": -2.94, "optB88-vdW": -2.35, "RPBE": 0.04, "range": "2.98 eV, 154% of their mean size (0.59 eV without RPBE)", "signs": "differ, but only by RPBE's"}, "clean": {"rev-vdW-DF2": -2.74, "r²SCAN+rVV10": -3.22, "optB88-vdW": -2.74, "RPBE": -0.79}}, "rise_of_the_top_from_the_clean_face_eV": {"rev-vdW-DF2": 0.34, "r²SCAN+rVV10": 0.28, "optB88-vdW": 0.39, "RPBE": 0.82, "range": "0.54 eV, 118% of their mean size (0.11 eV without RPBE)", "signs": "agree"}, "entrance": "PET-MAD pressed the molecule through the layer onto the slab and lifted it off in several ways, and DFT relaxed only the highest point of the lowest one or two, with the height of its centre held and springs that keep its bonds from stretching far, which can raise it. A point whose layer then moved by over 0.8 Å is passed over, so the easiest way in may be lower. It lay 3.5 Å from the slab, and at -0.33 eV against the free molecule in rev-vdW-DF2. So no clear barrier over the gas was seen, but the potential may hide one further in.", "rates": {"about": "By transition-state theory, at kT/h over the highest in free energy of the top and the two sides, with no tunnelling, diffusion or count of equivalent paths. Where two fragments meet, a constant is per site, and is to be multiplied by both coverages. The adsorbate's atoms vibrate harmonically on a rigid slab, with imaginary modes and those under 50 cm⁻¹ raised to that, which understates the entropy of what is loosely bound. They leave out the layer's own vibrations and the entropy of its arrangements. The products apart have no energy here, so no rise to them is counted.", "°C": [200, 300, 400], "forward": {"rev-vdW-DF2_zero_point_change_to_the_top_eV": -0.12, "rev-vdW-DF2_prefactor_over_the_top_at_300_°C_per_s": "2.1e+12", "log10_rate_constant_per_s": {"rev-vdW-DF2": [8.4, 9.2, 9.7], "r²SCAN+rVV10": [9.2, 9.8, 10.2], "optB88-vdW": [7.6, 8.4, 9.1], "RPBE": [3.0, 4.7, 5.9], "range": [6.2, 5.1, 4.3], "range_without_RPBE": [1.6, 1.4, 1.1]}}, "from_the_gas": {"about": "Of an ideal gas that is trapped at every collision, and then either leaves or takes this step, on 15 sites a nm². It assumes a free way to where the path begins, which may be a ready hole in the layer, so the real chance may be orders of magnitude lower.", "collisions_per_site_and_s_at_10_Pa": [5400.0, 4900.0, 4500.0], "log10_chance_per_collision_if_the_way_in_is_free": {"rev-vdW-DF2": [0.0, 0.0, 0.0], "r²SCAN+rVV10": [0.0, 0.0, 0.0], "optB88-vdW": [0.0, 0.0, 0.0], "RPBE": [-5.8, -5.7, -5.7], "range": [5.8, 5.7, 5.7], "range_without_RPBE": [0.0, 0.0, 0.0]}}}, "in_rev-vdW-DF2": {"apart": {"RhCp(CO)2*": "Rh to 3 Rh; C to 1 Rh (×2)"}, "along_the_path": {"before": {"eV_against_the_top_on_the_structures_mesh": -0.24, "parting_Rh1–C10_Å": 2.1, "bonded": "Rh to 3 Rh; C to 1 Rh (×6)"}, "top": {"eV_against_the_top_on_the_structures_mesh": 0.0, "parting_Rh1–C10_Å": 2.49, "bonded": "Rh to 3 Rh; C to 1 Rh (×6)"}, "after": {"eV_against_the_top_on_the_structures_mesh": -0.46, "parting_Rh1–C10_Å": 3.2, "bonded": "Rh to 3 Rh; C to 1 Rh (×7)"}}, "at_the_top": {"bonds_to_the_slab_Å": {"Rh1–Rh(s)": [2.46, 2.69, 2.78], "C2–Rh(s)": [2.18], "C4–Rh(s)": [2.17], "C6–Rh(s)": [2.2], "C8–Rh(s)": [2.28], "C12–Rh(s)": [1.96], "C14–Rh(s)": [1.97]}, "own_bonds_Å": {"C2–C4": 1.49, "C4–C6": 1.47, "C6–C8": 1.44, "Rh1–C10": 2.49, "C2–C10": 1.45, "C8–C10": 1.44, "Rh1–C12": 2.0, "C12–O13": 1.19, "Rh1–C14": 2.0, "C14–O15": 1.19}, "bader_charge_e": -0.57, "bader_charges_e": {"Rh1": 0.24, "C2": -0.08, "C4": -0.09, "C6": -0.09, "C8": -0.07, "C10": -0.12, "C12": 0.81, "O13": -1.11, "C14": 0.8, "O15": -1.11}, "work_function_eV": {"the_layer_alone": 4.21, "with_it": 4.2}, "wavenumbers_cm-1": "134i 43 57 65 93 126 152 171 187 208 209 310 331 363 377 386 405 413 465 509 548 625 723 745 761 777 836 867 901 938 976 1017 1030 1199 1236 1272 1320 1338 1752 1777 2800 2991 3063 3083 3107", "to_the_nearest_spectators_Å": ["H7–N(l) 2.75", "H5–N(l) 2.96", "C14–N(l) 3.39"], "structure_Å": "Rh1 0.00 0.00 2.00; C2 -2.72 2.50 2.12; H3 -2.34 3.43 2.55; C4 -4.19 2.29 1.96; H5 -4.89 2.99 2.45; C6 -4.40 0.84 2.06; H7 -5.35 0.38 2.33; C8 -3.13 0.20 2.29; H9 -3.02 -0.83 2.63; C10 -2.13 1.22 2.45; H11 -1.29 1.17 3.19; C12 1.93 0.51 2.02; O13 2.63 0.70 2.95; C14 0.24 -1.99 2.07; O15 0.32 -2.68 3.04; Rh(s) -0.97 0.35 -0.23; Rh(s) 0.35 -2.01 0.11; Rh(s) 1.82 0.39 0.06; Rh(s) -2.25 2.67 0.01; Rh(s) -4.91 2.65 -0.05; Rh(s) -3.65 0.27 0.08; N(l) -7.71 1.16 1.15; N(l) -4.98 5.67 1.18; N(l) 3.16 -3.47 1.18"}}, "notes": ["On the clean face, the reactants are still whole on both sides of the saddle, so it only changes how they're bound. ", "The two faces' tops are bound in unlike ways, so their difference includes a change of path."], "doubts": ["Some of these results are doubtful; see the notes after them."], "notes_on_the_results": {"doubts": ["On PET-MAD 7 of 64 starts of RhCp(CO)2* on the clean face broke up, so it may split as it lands. Its state is only the lowest that stayed whole."]}, "run_times": ["a search for a fragment's layers with the learned potential PET-MAD (162 atoms): 2,649 s on 16 vCPUs (AMD EPYC).", "anneals by molecular dynamics, and relaxations with a learned potential, and not DFT (112 atoms): 134 s on one shared H100.", "relaxations with a learned potential, and not DFT (112 atoms): 1 s on one shared H100.", "rev-vdW-DF2 relaxation of a slab in our DFT code, 4 runs (112 atoms): 78 to 91 s each on 16 vCPUs (AMD EPYC).", "rev-vdW-DF2 single point on a slab in our DFT code, with a search for lower electronic states, 4 runs (112 to 127 atoms): 61 to 1,271 s each on 16 vCPUs (AMD EPYC).", "a search for a fragment's poses with the learned potential PET-MAD (115 atoms): 945 s on 16 vCPUs (AMD EPYC).", "a search for a step's saddles with the learned potential PET-MAD, 2 runs (115 to 127 atoms): 5,170 to 6,008 s each on 16 vCPUs (AMD EPYC).", "a search for a fragment's poses among spectators with the learned potential PET-MAD (127 atoms): 1,525 s on 16 vCPUs (AMD EPYC).", "rev-vdW-DF2 search for a saddle and its ends in our DFT code, with the learned potential PET-MAD choosing the steps (127 atoms): 4,295 s on 16 vCPUs (AMD EPYC).", "r²SCAN+rVV10 single point on a slab in our DFT code, with a search for lower electronic states, 2 runs (112 to 127 atoms): 282 to 451 s each on 16 vCPUs (AMD EPYC).", "optB88-vdW single point on a slab in our DFT code, with a search for lower electronic states, 2 runs (112 to 127 atoms): 129 to 195 s each on 16 vCPUs (AMD EPYC).", "RPBE single point on a slab in our DFT code, with a search for lower electronic states, 2 runs (112 to 127 atoms): 79 to 145 s each on 16 vCPUs (AMD EPYC).", "rev-vdW-DF2 force constants of an adsorbate by finite differences in our DFT code, 3 runs (127 atoms): 1,273 to 1,764 s each on 16 vCPUs (AMD EPYC)."]}